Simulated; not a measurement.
{"material": "amorphous Mg₀.₉La₀.₁O₀.₆₄N₀.₂₇ on 4H-SiC", "family": "amorphous insulators on GaN and silicon carbide", "design": {"channel": "4H-SiC", "host": "Mg", "guest": "La", "share": 0.1, "nitrogen": 0.3}, "what": "one cell of amorphous Mg₀.₉La₀.₁O₀.₆₄N₀.₂₇", "formula": "La7Mg62N19O44", "method": "Quenched from the melt with the learned potential PET-MAD, which also gave the vibrations, and relaxed with its cell in r²SCAN (our DFT code). The gap with vibrations is from one snapshot, so its difference from the gap at rest is noisy. A gap is at Γ. It passes over one filled level for every 20 anions, and up to as many empty ones that are spread over fewer than ten atoms. The optical permittivity is from r²SCAN in VASP.", "check_against_measurements": {"summary": "Barriers for holes were compared with 18 photoemission values from three groups, mostly of simple oxides on GaN. A change of insulator within one group's values was 0.63 eV off, against 1.03 eV for predicting no change, but among the metal oxides alone it was hardly better than predicting no change. Barriers for electrons failed the same check (1.6 eV off, no better than no change), and oxynitrides, the interface's own dipole and the other properties are unchecked.", "properties": {"barrier for holes": {"bar": "missed, with an error in a change of 0.63 eV, where 0.5 was allowed and predicting no change gives 1.03", "least_change_taken_as_resolved": "0.65 eV"}}, "failed": {"barrier for electrons": "an error in a change of 1.63 eV, against a bar of 0.50 and 1.60 for predicting no change"}}, "known_limit": "Against 12 measured cases on GaN and SiC, ten of this method's conduction edges were within about 0.8 eV, as often high as low. MgO's was about 3 eV too low, and that of an oxide of Al and Ti 1.5 eV too high. So a change in the barrier for electrons between insulators was no better than predicting none.", "caveats": ["By our own rule, a cell is partly crystallised if its cations' strongest Bragg peak is over half a perfect crystal's. Glassy ones have 0.15 to 0.4 of it, and some lie between.", "The hybrid's gaps of these glasses can miss those of real films by about 2 eV either way. Silica's is 9.9 eV against a measured 8.9 (Afanas'ev and Stesmans, 2000), and MgO's barriers on GaN are 2.3 eV for holes and 0.1 for electrons, against a measured 1.2 and 2.8 (Supardan and colleagues, 2019)."], "quench_ps": 13.8, "partly_crystallised": false, "density_g_cm3": 3.309, "optical_permittivity_zz": 3.809, "gap_ev": {"r2scan": 1.942, "hse06": 2.603, "dielectric_dependent_pbe0": 3.404, "dielectric_dependent_pbe0_with_vibrations": 3.117}, "cations": {"La": {"anions_around": 5.429, "median_bond_angstrom": 2.507}, "Mg": {"anions_around": 4.161, "median_bond_angstrom": 2.037}}, "largest_force_left_ev_angstrom": 0.069, "structure_from_learned_potential": {"lattice_angstrom": [[12.002, 0.0, 0.0], [0.0, 12.002, 0.0], [0.0, 0.0, 12.002]], "sites_fractional": [["Mg", 0.7929, 0.1708, 0.5843], ["Mg", 0.1273, 0.9666, 0.1843], ["Mg", 0.0101, 0.0157, 0.4831], ["Mg", 0.3683, 0.8058, 0.2781], ["N", 0.7517, 0.7344, 0.4133], ["O", 0.7129, 0.8698, 0.8746], ["La", 0.849, 0.0189, 0.2211], ["O", 0.9803, 0.9545, 0.8066], ["N", 0.4264, 0.146, 0.4586], ["O", 0.2457, 0.4407, 0.486], ["Mg", 0.0595, 0.1612, 0.3013], ["Mg", 0.6941, 0.0633, 0.0364], ["Mg", 0.9927, 0.9114, 0.9819], ["O", 0.4226, 0.3893, 0.6225], ["Mg", 0.7747, 0.7987, 0.0239], ["Mg", 0.164, 0.4865, 0.1032], ["Mg", 0.3669, 0.6587, 0.9853], ["Mg", 0.6476, 0.9351, 0.7196], ["O", 0.2771, 0.9455, 0.2754], ["O", 0.4218, 0.0887, 0.1761], ["Mg", 0.9779, 0.1717, 0.0183], ["Mg", 0.2051, 0.7856, 0.9009], ["Mg", 0.1696, 0.899, 0.3881], ["N", 0.6745, 0.7789, 0.6456], ["Mg", 0.1902, 0.2584, 0.1603], ["Mg", 0.8261, 0.9925, 0.8635], ["Mg", 0.3598, 0.7422, 0.7331], ["N", 0.1488, 0.8845, 0.033], ["Mg", 0.3531, 0.5431, 0.2845], ["O", 0.9533, 0.1331, 0.5853], ["Mg", 0.3039, 0.2588, 0.9255], ["Mg", 0.7336, 0.2528, 0.2986], ["N", 0.0051, 0.6026, 0.4337], ["N", 0.9185, 0.6625, 0.6963], ["Mg", 0.0937, 0.4902, 0.5297], ["N", 0.8665, 0.0253, 0.0237], ["O", 0.0863, 0.4264, 0.6778], ["O", 0.8964, 0.1921, 0.2937], ["N", 0.8212, 0.445, 0.2987], ["Mg", 0.517, 0.6797, 0.156], ["O", 0.4573, 0.5344, 0.9176], ["O", 0.9178, 0.7668, 0.9367], ["N", 0.1565, 0.7468, 0.7414], ["O", 0.191, 0.5405, 0.261], ["O", 0.8052, 0.8226, 0.1836], ["Mg", 0.4107, 0.4198, 0.0291], ["Mg", 0.9173, 0.329, 0.2145], ["Mg", 0.5555, 0.8386, 0.9377], ["O", 0.6199, 0.7157, 0.0284], ["Mg", 0.1922, 0.743, 0.1291], ["Mg", 0.1766, 0.6635, 0.3761], ["Mg", 0.7711, 0.7365, 0.7861], ["Mg", 0.4999, 0.1318, 0.9084], ["O", 0.6089, 0.9701, 0.506], ["La", 0.1496, 0.0876, 0.7823], ["La", 0.4993, 0.7874, 0.5157], ["Mg", 0.7116, 0.3145, 0.0373], ["O", 0.6649, 0.1873, 0.9398], ["O", 0.166, 0.9992, 0.5275], ["Mg", 0.2548, 0.1323, 0.5086], ["O", 0.07, 0.3749, 0.2059], ["Mg", 0.4077, 0.4849, 0.766], ["N", 0.4438, 0.623, 0.6472], ["O", 0.1222, 0.7803, 0.2668], ["O", 0.4429, 0.5234, 0.1508], ["La", 0.8375, 0.4757, 0.7431], ["La", 0.6029, 0.3558, 0.5538], ["O", 0.696, 0.5888, 0.8055], ["O", 0.1836, 0.6342, 0.0076], ["N", 0.9972, 0.4968, 0.8856], ["Mg", 0.6203, 0.5696, 0.9465], ["Mg", 0.6796, 0.7674, 0.2718], ["O", 0.2776, 0.3821, 0.8136], ["Mg", 0.1104, 0.3768, 0.844], ["Mg", 0.8029, 0.6749, 0.5668], ["N", 0.9179, 0.8815, 0.5284], ["O", 0.8759, 0.2937, 0.0613], ["O", 0.7318, 0.2887, 0.6858], ["O", 0.3572, 0.6742, 0.384], ["O", 0.9415, 0.5692, 0.121], ["O", 0.6251, 0.3225, 0.1842], ["Mg", 0.0455, 0.2691, 0.5888], ["Mg", 0.6719, 0.1679, 0.7776], ["O", 0.4619, 0.4402, 0.3805], ["Mg", 0.912, 0.9874, 0.6616], ["O", 0.7365, 0.4752, 0.0152], ["Mg", 0.0268, 0.7312, 0.5719], ["Mg", 0.4782, 0.044, 0.5906], ["N", 0.3836, 0.8906, 0.6315], ["Mg", 0.3663, 0.308, 0.4215], ["Mg", 0.7762, 0.5399, 0.1638], ["Mg", 0.8851, 0.4525, 0.4522], ["Mg", 0.0079, 0.6364, 0.987], ["Mg", 0.559, 0.4553, 0.2436], ["O", 0.6402, 0.6022, 0.2421], ["O", 0.0201, 0.3596, 0.4596], ["Mg", 0.0005, 0.527, 0.2687], ["La", 0.9326, 0.7765, 0.3462], ["O", 0.1597, 0.7751, 0.4906], ["Mg", 0.5234, 0.2057, 0.1406], ["Mg", 0.2189, 0.8634, 0.6082], ["Mg", 0.1535, 0.3785, 0.3544], ["Mg", 0.7427, 0.8731, 0.5137], ["O", 0.53, 0.8287, 0.2595], ["N", 0.7378, 0.5091, 0.5528], ["Mg", 0.072, 0.5842, 0.7572], ["Mg", 0.9944, 0.791, 0.7855], ["Mg", 0.2606, 0.3578, 0.6516], ["O", 0.2538, 0.3608, 0.0517], ["Mg", 0.903, 0.4436, 0.0082], ["O", 0.1912, 0.213, 0.6335], ["O", 0.5491, 0.9817, 0.0206], ["O", 0.6965, 0.2132, 0.4559], ["O", 0.0765, 0.2205, 0.8881], ["N", 0.3831, 0.8119, 0.8913], ["Mg", 0.5463, 0.9764, 0.1884], ["O", 0.0378, 0.9934, 0.3249], ["O", 0.0911, 0.1274, 0.1386], ["N", 0.2234, 0.2239, 0.3361], ["La", 0.3342, 0.9663, 0.0399], ["O", 0.3591, 0.7401, 0.1309], ["O", 0.4559, 0.2661, 0.9986], ["Mg", 0.5911, 0.0973, 0.4016], ["Mg", 0.3859, 0.5278, 0.5183], ["Mg", 0.6082, 0.6235, 0.6746], ["O", 0.7751, 0.0502, 0.7163], ["N", 0.6651, 0.0898, 0.2252], ["Mg", 0.4004, 0.9649, 0.7861], ["Mg", 0.718, 0.5702, 0.3856], ["N", 0.3153, 0.0872, 0.8844], ["N", 0.5378, 0.0633, 0.7533], ["Mg", 0.3404, 0.0957, 0.3103]]}, "structure_after_r2scan": {"lattice_angstrom": [[11.913, -0.023, 0.057], [-0.023, 11.877, 0.004], [0.057, 0.004, 12.234]], "sites_fractional": [["Mg", 0.7912, 0.17, 0.5835], ["Mg", 0.1291, 0.9583, 0.1907], ["Mg", 0.0071, 0.0198, 0.4809], ["Mg", 0.3692, 0.805, 0.2777], ["N", 0.7483, 0.7364, 0.4129], ["O", 0.7147, 0.8682, 0.8714], ["La", 0.8486, 0.0166, 0.2172], ["O", 0.9819, 0.9545, 0.8044], ["N", 0.427, 0.1458, 0.4591], ["O", 0.2447, 0.4421, 0.4843], ["Mg", 0.0591, 0.161, 0.2965], ["Mg", 0.6967, 0.0658, 0.0359], ["Mg", 0.9947, 0.91, 0.9836], ["O", 0.4216, 0.3897, 0.6219], ["Mg", 0.776, 0.7968, 0.0205], ["Mg", 0.1597, 0.4844, 0.1075], ["Mg", 0.3677, 0.6585, 0.9868], ["Mg", 0.6476, 0.9369, 0.7199], ["O", 0.2793, 0.9445, 0.283], ["O", 0.4187, 0.0905, 0.1767], ["Mg", 0.9832, 0.1707, 0.0201], ["Mg", 0.2062, 0.7843, 0.9062], ["Mg", 0.1693, 0.8985, 0.393], ["N", 0.6712, 0.7793, 0.6447], ["Mg", 0.1967, 0.2565, 0.1651], ["Mg", 0.8284, 0.9932, 0.863], ["Mg", 0.3538, 0.7434, 0.7365], ["N", 0.1486, 0.8795, 0.0393], ["Mg", 0.3527, 0.5432, 0.285], ["O", 0.9518, 0.1345, 0.5844], ["Mg", 0.2994, 0.2586, 0.9277], ["Mg", 0.7326, 0.2489, 0.2963], ["N", 0.0033, 0.6048, 0.4324], ["N", 0.9169, 0.6662, 0.6932], ["Mg", 0.0916, 0.4927, 0.5288], ["N", 0.8678, 0.0239, 0.022], ["O", 0.0872, 0.4279, 0.6752], ["O", 0.8955, 0.1919, 0.2894], ["N", 0.825, 0.4505, 0.2957], ["Mg", 0.5187, 0.6801, 0.1535], ["O", 0.4568, 0.5323, 0.9179], ["O", 0.9223, 0.7649, 0.9373], ["N", 0.1598, 0.7474, 0.7482], ["O", 0.1896, 0.544, 0.2599], ["O", 0.8052, 0.8162, 0.1791], ["Mg", 0.4097, 0.4197, 0.0308], ["Mg", 0.9171, 0.3306, 0.2112], ["Mg", 0.5559, 0.8398, 0.9373], ["O", 0.6192, 0.7149, 0.025], ["Mg", 0.1917, 0.736, 0.133], ["Mg", 0.1765, 0.6637, 0.378], ["Mg", 0.7688, 0.7358, 0.7803], ["Mg", 0.5009, 0.1334, 0.9087], ["O", 0.6089, 0.9727, 0.5098], ["La", 0.1519, 0.0891, 0.7816], ["La", 0.4955, 0.7901, 0.5212], ["Mg", 0.7134, 0.3158, 0.0384], ["O", 0.6687, 0.1903, 0.9389], ["O", 0.1622, 0.9984, 0.5276], ["Mg", 0.254, 0.1304, 0.5076], ["O", 0.073, 0.3686, 0.2132], ["Mg", 0.4063, 0.4847, 0.7675], ["N", 0.4381, 0.6244, 0.6491], ["O", 0.1237, 0.7821, 0.2696], ["O", 0.4426, 0.5212, 0.152], ["La", 0.8371, 0.474, 0.7403], ["La", 0.6025, 0.3557, 0.5523], ["O", 0.6925, 0.5861, 0.803], ["O", 0.1869, 0.6302, 0.0088], ["N", 0.994, 0.4989, 0.8784], ["Mg", 0.6209, 0.5688, 0.9448], ["Mg", 0.6789, 0.7681, 0.2716], ["O", 0.2763, 0.3803, 0.8128], ["Mg", 0.1091, 0.3786, 0.8416], ["Mg", 0.7978, 0.6736, 0.5646], ["N", 0.9165, 0.883, 0.5275], ["O", 0.8789, 0.2939, 0.0607], ["O", 0.7338, 0.2905, 0.6845], ["O", 0.3574, 0.6746, 0.384], ["O", 0.9543, 0.561, 0.1173], ["O", 0.6274, 0.3226, 0.1824], ["Mg", 0.0458, 0.2695, 0.5883], ["Mg", 0.6749, 0.1703, 0.7789], ["O", 0.4631, 0.4405, 0.3802], ["Mg", 0.9144, 0.9868, 0.661], ["O", 0.7387, 0.4779, 0.0154], ["Mg", 0.0195, 0.7346, 0.567], ["Mg", 0.4776, 0.0486, 0.5948], ["N", 0.3802, 0.8958, 0.6363], ["Mg", 0.3654, 0.3083, 0.4229], ["Mg", 0.7795, 0.5427, 0.1617], ["Mg", 0.8818, 0.4504, 0.4492], ["Mg", 0.0139, 0.6344, 0.9836], ["Mg", 0.5594, 0.4548, 0.243], ["O", 0.6412, 0.6031, 0.2395], ["O", 0.0178, 0.3604, 0.4628], ["Mg", 0.0013, 0.5269, 0.2704], ["La", 0.9311, 0.7773, 0.3462], ["O", 0.161, 0.7727, 0.4947], ["Mg", 0.523, 0.2062, 0.1389], ["Mg", 0.2159, 0.8633, 0.6109], ["Mg", 0.1512, 0.3753, 0.3585], ["Mg", 0.742, 0.8743, 0.5143], ["O", 0.5305, 0.83, 0.255], ["N", 0.7359, 0.5082, 0.5481], ["Mg", 0.0724, 0.5861, 0.7529], ["Mg", 0.9961, 0.7897, 0.7873], ["Mg", 0.2601, 0.3586, 0.6524], ["O", 0.2523, 0.3602, 0.0539], ["Mg", 0.9042, 0.4434, 0.0031], ["O", 0.1919, 0.2128, 0.6315], ["O", 0.5502, 0.9842, 0.0201], ["O", 0.698, 0.2129, 0.4538], ["O", 0.0782, 0.2213, 0.8889], ["N", 0.3845, 0.812, 0.8929], ["Mg", 0.5444, 0.9774, 0.1853], ["O", 0.0361, 0.9933, 0.3259], ["O", 0.0976, 0.1238, 0.1392], ["N", 0.2236, 0.2216, 0.3398], ["La", 0.3312, 0.9694, 0.04], ["O", 0.3596, 0.7394, 0.1318], ["O", 0.4549, 0.2648, 0.0001], ["Mg", 0.5896, 0.096, 0.4034], ["Mg", 0.3851, 0.5296, 0.518], ["Mg", 0.6026, 0.6245, 0.6768], ["O", 0.7773, 0.0508, 0.7178], ["N", 0.6656, 0.0898, 0.2221], ["Mg", 0.401, 0.9659, 0.7889], ["Mg", 0.717, 0.5708, 0.3822], ["N", 0.3143, 0.0865, 0.8855], ["N", 0.5381, 0.0672, 0.7548], ["Mg", 0.3419, 0.0954, 0.3128]]}, "run_times": ["r²SCAN and HSE06 on the channel's crystal in our DFT code (8 atoms): 8 s on 16 vCPUs (Intel Xeon).", "melt, quench and vibrations of the glass with PET-MAD, 6 runs (132 atoms): 1,288 to 1,425 s each on 4 vCPUs (Intel Xeon).", "r²SCAN relaxation of the glass in our DFT code, 6 runs (132 atoms): 103 to 543 s each on 16 vCPUs (AMD EPYC).", "levels of the glass in our DFT code, once with HSE06 and twice with dielectric-dependent PBE0, 6 runs (132 atoms): 415 to 891 s each on 16 vCPUs (AMD EPYC, Intel Xeon).", "melt and quench of the insulator on the channel with PET-MAD, 10 runs (303 atoms): 1,131 to 2,499 s each on 16 vCPUs (AMD EPYC).", "r²SCAN relaxation of the stack in our DFT code, 10 runs (399 atoms): 291 to 1,221 s each on 16 vCPUs (Intel Xeon)."]}